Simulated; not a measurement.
{"formula": "Ca2NiCuSn4", "space_group": "Amm2", "property": "Bader charges", "method": {"name": "r²SCAN, with Bader's analysis of the density", "program": "our DFT code", "known_error": "In our tests on over 100 crystals, our DFT code's and VASP's mean charges of an element differed by 0.01 e in the median, and by about 0.3 e at most, in perchlorates, where our DFT code's match a calculation with all the electrons."}, "notes": ["Sites are numbered by element in the order of the structure's list, and are given only where an element's atoms differ by 0.05 e or more.", "A Bader charge is not an oxidation state: in a salt it's usually smaller, and in an alloy it also counts how the atoms share the space.", "Our own script averages the atoms' charges, and gives any maximum of the density on a bond between two like atoms of a non-metal or metalloid to those atoms.", "Electrons between the atoms, as in an electride, count as an atom's unless the density has a maximum there.", "The values leave out spin–orbit coupling."], "values": {"mean_charges_e": {"Ca": 1.41, "Ni": -0.65, "Cu": -0.52, "Sn": -0.41}, "charges_of_unlike_sites_e": {"Sn1": -0.14, "Sn2": -0.65, "Sn3": -0.73, "Sn4": -0.13}, "mean_basin_volumes_Å3": {"Ca": 15.3, "Ni": 18.0, "Cu": 18.8, "Sn": 30.0}}, "structure": {"cell": {"a": 4.422, "b": 4.426, "c": 19.127}, "sites": [["Ca", "2a", 0, 0, 0], ["Ca", "2b", 0.5, 0, 0.2218], ["Ni", "2a", 0, 0, 0.7902], ["Cu", "2b", 0.5, 0, 0.4398], ["Sn", "2a", 0, 0, 0.3609], ["Sn", "2a", 0, 0, 0.6607], ["Sn", "2b", 0.5, 0, 0.5711], ["Sn", "2b", 0.5, 0, 0.8591]], "relaxed_in": "r²SCAN", "starting_structure": "a calculated one from the Open Quantum Materials Database"}, "ground_state": {"method": "r²SCAN", "program": "our DFT code", "energy_above_hull_meV_per_atom": 16, "magnetic_order": "none"}, "run_times": {"this_property": ["Our DFT code, r²SCAN single point with Bader charges (8 atoms, 512 k-points): 63 s on 4 vCPUs (AMD EPYC)."]}}